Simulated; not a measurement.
{"material": "MoS₂ on HfSeS", "family": "stacked monolayers of transition-metal dichalcogenides", "design": {"first": "HfSeS", "second": "MoS2"}, "what": "The band offsets of one monolayer on another. The barrier for an electron is the second sheet's conduction edge less the first's, and for a hole the first's valence edge less the second's. Where a sheet's two faces are of different elements, the one named last faces the other sheet. A polar sheet's free structure may be given either way up. No sheet's stability was tested. Structures are Cartesian, in Å.", "method": "Each free sheet is relaxed in r²SCAN+rVV10 within its structure type, after a rough relaxation in PBEsol. Its band edges against the vacuum are HSE06's, with r²SCAN's shift by spin–orbit coupling. A slightly strained common cell, relaxed in r²SCAN+rVV10, adds the dipole that joining makes. It stands for a twisted or incommensurate stack, on which the spacing and binding depend. The sheets' mixing of states and screening of each other are left out, as are excitons, and an alloy is one ordered cell. All is in VASP, without spin polarisation.", "check_against_measurements": {"summary": "Five measured barriers for electrons, all between dichalcogenides of Mo, W or Pt, were missed by 0.07 eV on average, and the difference between two that share a sheet by 0.13 eV, against 0.29 for predicting no change. Three are differences of excitons' energies that neglect their binding, so are probably too small (Baranowski 2017, Catanzaro 2023, Zhao 2024), one is converted from a valence offset (Li 2021, with Goryca 2019's gaps), and the only one from tunnelling spectra was missed by 0.26 eV (Zhang 2025). No polar sheet, no sheet of Zr, Hf or Pd, and no gap or binding energy was checked.", "properties": {"barrier for electrons": {"bar": "missed, with only five measured junctions and four independent changes, where it asks for six of each (their error in a change was 0.13 eV, against 0.29 for predicting none)", "least_change_taken_as_resolved": "0.3 eV"}}, "failed": {"barrier for holes": "an error in a change of 1.12 eV, against a bar of 0.35 and 1.07 for predicting no change, mostly through three doubtful measurements among nine"}}, "caution": "Some of these results are doubtful; see the notes after them.", "first": {"name": "HfSeS", "formula": "HfSeS", "structure_type": "octahedra, like CdI₂", "edges_against_the_facing_vacuum_eV": {"r2SCAN": {"valence": -6.076, "conduction": -4.917}, "HSE06": {"valence": -6.325, "conduction": -4.769}, "HSE06_with_spin_orbit_shift": {"valence": -6.178, "conduction": -4.767}}, "edges_in_this_cell's_zone": ["Γ", "M"], "gap_eV": 1.411, "least_direct_gap_eV": 2.289, "vacuum_rise_from_far_to_facing_side_eV": -0.069, "before_relaxing": {"symbols": ["S", "Hf", "Se"], "cell": [[3.6465, 0.0, 0.0], [-1.82325, 3.157962, 0.0], [0.0, 0.0, 17.129279]], "positions": [[-0.0, 2.105308, 7.0], [0.0, 0.0, 8.438812], [1.82325, 1.052654, 10.129279]]}, "relaxed": {"symbols": ["S", "Hf", "Se"], "cell": [[3.689182, 0.0, 0.0], [-1.844591, 3.194925, 0.0], [0.0, 0.0, 16.992775]], "positions": [[-0.0, 2.12995, 7.0], [-0.0, 0.0, 8.385896], [1.844591, 1.064975, 9.992775]]}}, "second": {"name": "MoS2", "formula": "MoS2", "structure_type": "trigonal prisms, like MoS₂", "edges_against_the_facing_vacuum_eV": {"r2SCAN": {"valence": -6.111, "conduction": -4.344}, "HSE06": {"valence": -6.361, "conduction": -4.207}, "HSE06_with_spin_orbit_shift": {"valence": -6.286, "conduction": -4.212}}, "edges_in_this_cell's_zone": ["K", "K"], "gap_eV": 2.074, "least_direct_gap_eV": 2.074, "vacuum_rise_from_far_to_facing_side_eV": 0.0, "before_relaxing": {"symbols": ["S", "Mo", "S"], "cell": [[3.1571, 0.0, 0.0], [-1.57855, 2.734129, 0.0], [0.0, 0.0, 17.153204]], "positions": [[-0.0, 1.822753, 7.0], [0.0, 0.0, 8.576602], [-0.0, 1.822753, 10.153204]]}, "relaxed": {"symbols": ["S", "Mo", "S"], "cell": [[3.174149, 0.0, 0.0], [-1.587075, 2.748894, 0.0], [0.0, 0.0, 17.111484]], "positions": [[-0.0, 1.832596, 7.0], [-0.0, 0.0, 8.555742], [-0.0, 1.832596, 10.111484]]}}, "alignment": "type I, with both carriers lowest in HfSeS", "barriers_from_first_into_second_eV": {"electron": 0.553, "hole": 0.11}, "stack": {"principal_strains": [[-0.0032, -0.0032], [0.0033, 0.0033]], "spacing_A": 3.384, "rigid_binding_meV_per_A2": 15.59, "rise_of_second_sheet_by_the_dipole_eV": -0.002, "before_relaxing": {"symbols": ["S", "Hf", "Se", "S", "Hf", "Se", "S", "Hf", "Se", "S", "Mo", "S", "S", "Mo", "S", "S", "Mo", "S", "S", "Mo", "S"], "cell": [[6.369108, 0.0, 0.0], [3.184554, 5.515809, 0.0], [0.0, 0.0, 23.506259]], "positions": [[2.123036, 0.0, 9.992775], [0.0, 0.0, 8.606879], [4.246072, 3.677206, 7.0], [5.30759, 1.838603, 9.992775], [3.184554, 1.838603, 8.606879], [4.246072, -0.0, 7.0], [2.123036, 3.677206, 9.992775], [6.369108, 3.677206, 8.606879], [1.061518, 1.838603, 7.0], [3.494554, 2.008603, 16.506259], [1.902277, 2.927905, 14.950517], [3.494554, 2.008603, 13.394775], [6.679108, 2.008603, 16.506259], [5.086831, 2.927905, 14.950517], [6.679108, 2.008603, 13.394775], [5.086831, 4.766508, 16.506259], [0.31, 0.17, 14.950517], [5.086831, 4.766508, 13.394775], [8.271385, 4.766508, 16.506259], [3.494554, 0.17, 14.950517], [8.271385, 4.766508, 13.394775]]}, "relaxed": {"symbols": ["S", "Hf", "Se", "S", "Hf", "Se", "S", "Hf", "Se", "S", "Mo", "S", "S", "Mo", "S", "S", "Mo", "S", "S", "Mo", "S"], "cell": [[6.369108, 0.0, 0.0], [3.184554, 5.515809, 0.0], [0.0, 0.0, 23.492444]], "positions": [[2.123751, 0.002381, 10.000865], [0.000354, 0.000274, 8.612896], [4.246352, 3.677186, 7.000895], [5.307291, 1.838424, 10.004824], [3.184372, 1.838575, 8.612435], [4.246715, -0.000135, 7.000534], [2.123239, 3.675133, 10.003541], [6.369628, 3.677057, 8.612397], [1.061247, 1.83894, 7.0], [3.494368, 2.008827, 16.491797], [1.902663, 2.928613, 14.939157], [3.493159, 2.008346, 13.38354], [6.679154, 2.008827, 16.491908], [5.086939, 2.926632, 14.939513], [6.681733, 2.008987, 13.385014], [5.086603, 4.766583, 16.492444], [0.310061, 0.170311, 14.939668], [5.085634, 4.762459, 13.39065], [8.2712, 4.767027, 16.492124], [3.493916, 0.170366, 14.939665], [8.270024, 4.768868, 13.387279]]}}, "notes_on_the_results": {"warnings": ["One barrier is too near zero for this method to settle the type of alignment."]}, "run_times": ["r²SCAN+rVV10 relaxation of a free sheet in VASP, on 9×9 k-points (3 atoms): 1,118 s on 16 vCPUs (AMD EPYC).", "r²SCAN and HSE06 bands of a free sheet in VASP, on 12×12 k-points (3 atoms): 145 s on 16 vCPUs (Intel Xeon).", "r²SCAN bands of a free sheet with spin–orbit coupling in VASP, on 24×24 k-points (3 atoms): 318 s on 16 vCPUs (Intel Xeon).", "r²SCAN+rVV10 relaxation of a free sheet in VASP, on 10×10 k-points (3 atoms): 214 s on 16 vCPUs (AMD EPYC).", "r²SCAN and HSE06 bands of a free sheet in VASP, on 18×18 k-points (3 atoms): 207 s on 16 vCPUs (AMD EPYC).", "r²SCAN bands of a free sheet with spin–orbit coupling in VASP, on 36×36 k-points (3 atoms): 238 s on 16 vCPUs (AMD EPYC).", "r²SCAN+rVV10 search for the stack's spacing in VASP, on 4×4 k-points (21 atoms): 397 s on 16 vCPUs (AMD EPYC).", "r²SCAN+rVV10 relaxation of the stack in VASP, on 4×4 k-points (21 atoms): 764 s on 16 vCPUs (AMD EPYC).", "r²SCAN+rVV10 energy and dipole of the stack in VASP, on 4×4 k-points (21 atoms): 285 s on 16 vCPUs (AMD EPYC).", "r²SCAN+rVV10 energy and dipole of the stack's lower sheet in VASP, on 4×4 k-points (9 atoms): 161 s on 16 vCPUs (AMD EPYC).", "r²SCAN+rVV10 energy and dipole of the stack's upper sheet in VASP, on 4×4 k-points (12 atoms): 260 s on 16 vCPUs (AMD EPYC)."]}